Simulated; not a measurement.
{"formula": "Fe2P", "space_group": "P-62m", "property": "relaxed structure and formation energy", "method": {"name": "r²SCAN", "program": "dft", "known_error": "On magnetic metals in our tests, it missed measured formation enthalpies by 0.08 eV per atom and volumes by 2% on average. Its competing phases and elements may have used any of our builds. Put on one zero, their energies agreed within 0.13 meV per atom in nine of ten, but about one magnetic run in fifty ended in another state."}, "notes": ["A learned potential took the relaxation's first steps, and DFT finished it. No distortion of lower symmetry was looked for, except any that an order of spins or orbitals brings, so the crystal may be unstable against one.", "The hull is built from a list of measured and predicted phases of these elements, in the same method. Most of those were relaxed by a learned potential and then loosely by DFT, which in a few left the potential's cell as it was.", "In our tests the cohesive energies of 22 transition metals missed by 0.4 eV per atom on average, and a compound carries its elements' errors in proportion.", "The states at the Fermi level are averaged over about 0.1 eV.", "A label such as Fe1 counts that element's sites, in the structure's order.", "A real form can lie above another if it is made at high pressure or temperature. DFT can also misrank two forms, as r²SCAN puts rutile above anatase, and hcp Co above bcc.", "r²SCAN puts the magnetic metals Cr, Fe and Co too low in energy beside many of their compounds, so one that has been made can seem unstable, most of all where that element is among its competing phases. In our tests, the formation energies of CoSb, Co₂P, Zr₂Co, HfCo₂, FeGe, FeSi and Cr₃Si lay about 0.1 to 0.2 eV per atom above measured ones, but those of Pt's alloys with Cr or Fe (CrPt₃, FePt, FePt₃ and Fe₃Pt) lay about as far below.", "A non-collinear magnetic order, of which none was calculated, may be lower.", "r²SCAN can give a metal moments that are too large, or that the real one lacks, and can choose the wrong order."], "values": {"formation_energy_eV_per_atom": -0.306, "energy_above_hull_meV_per_atom": 19, "cohesive_energy_eV_per_atom": 4.54, "band_gap_eV": 0.0, "states_at_fermi_level_per_eV_per_atom": 0.45, "unenhanced_sommerfeld_coefficient_mJ_per_K2_per_mol_of_atoms": 1.05, "density_g_per_cm3": 7.21, "volume_Å3_per_atom": 10.95, "magnetic_order": "ferromagnetic", "kind_of_order_is_decided_in_this_method": true, "net_moment_μB_per_formula_unit": 3.14, "dimensions_of_bonding": 3, "is_polar": false, "nearest_neighbours_Å": {"Fe–P": 2.18}, "neighbours": {"Fe1": "5 P (1 at 2.39 and 4 at 2.44 Å) and 6 Fe (2 at 2.56 and 4 at 2.69 Å)", "Fe2": "4 P (2 at 2.18 and 2 at 2.26 Å) and 8 Fe (2 at 2.56, 2 at 2.58 and 4 at 2.69 Å) [FeP₄ tetrahedron, angles 98 to 115°]", "P1": "9 Fe (6 at 2.26 and 3 at 2.39 Å) [PFe₉ tricapped trigonal prism]", "P2": "9 Fe (3 at 2.18 and 6 at 2.44 Å) [PFe₉ tricapped trigonal prism]"}, "lowest_mixture_of_other_formulas": [{"formula": "Fe3P", "space_group": "I-4", "share_of_atoms": 0.667, "formation_energy_eV_per_atom": -0.264, "structure_is_from": "the Materials Project"}, {"formula": "FeP", "space_group": "Pnma", "share_of_atoms": 0.333, "formation_energy_eV_per_atom": -0.45, "structure_is_from": "the Materials Project"}], "energy_above_that_mixture_meV_per_atom": 19}, "measured": ["Measured at 295 K: a = 5.868 Å and c = 3.458 Å (Fujii et al., Journal of the Physical Society of Japan, 1979; COD 9012615). The relaxed volume is 4.4% smaller. In the measured cell, the relaxed fractional coordinates put every atom within 0.06 Å of its measured place.", "The measured magnetic order is ferromagnetic, at 10 K, by neutron diffraction, on a powder (Cedervall et al., Physical Review B, 2019).", "The measured net moment is 2.94 μB per formula unit, by magnetisation measurements, on a single crystal (Fujii et al., Journal of the Physical Society of Japan, 1977).", "The measured ordered moment of its Fe atoms is 2.2 μB, the largest, at the site with five P neighbours, by neutron diffraction (quoted by Wiendlocha et al., arXiv:0808.0975, 2008).", "The measured Curie temperature is 220 K, from the magnetic susceptibility, on a powder (Cedervall et al., Physical Review B, 2019).", "The measured direction of the moments is along c, at 10 K, by neutron diffraction, on a powder (Cedervall et al., Physical Review B, 2019).", "The measured magnetocrystalline anisotropy constant is 2.32 MJ/m³, at 4.2 K, by magnetisation measurements, on a single crystal (Fujii et al., Journal of the Physical Society of Japan, 1977).", "The measured bulk modulus is 165 GPa, with its pressure derivative fixed at 4, at room temperature, by x-ray diffraction under pressure (Scott et al., High Pressure Research, 2008).", "The measured hyperfine field of its Fe atoms is 17.2 T, the larger of two iron sites' fields, at 77 K, by Mössbauer spectroscopy (quoted by Bonfà et al., arXiv:2011.03758, 2020).", "A real order can be non-collinear, or repeat over a longer distance than any of the few arrangements that are calculated.", "A measured moment includes the orbital part, which a calculation without spin–orbit coupling leaves out.", "An ordered moment that is measured by neutrons includes the orbital part, and in an antiferromagnet is lowered by zero-point fluctuations of the spins, while a calculated one is the spin within a sphere.", "Measured: band gap 0 eV (metallic, no gap).", "Measured: density 6.9 g/cm³ (hexagonal, theoretical density).", "Measured: density 6.77 g/cm³ (Fe2P type).", "Measured: formation enthalpy -38.3 kcal/mol (298 K).", "Measured: formation enthalpy -39 kcal/mol, or -0.564 eV/atom (298 K).", "Measured: formation enthalpy -39 kcal/mol (298 K).", "Measured: net moment 0.98 μB/atom (by magnetisation measurements, on a single crystal).", "Measured: saturation moment per atom 0.98 μB (single crystal, 4.2 K, magnetization along the principal axes).", "Measured: saturation moment per atom 0.98 μB (hexagonal).", "Measured: volume 11.46 Å³/atom (diffraction).", "Measured: volume 11.46 Å³/atom (295 K, diffraction).", "Measured: volume 11.42 Å³/atom (85 K, diffraction)."], "structure": {"cell": {"a": 5.783, "c": 3.403}, "sites": [["Fe", "3f", 0.413, 0, 0], ["Fe", "3g", 0.7429, 0, 0.5], ["P", "1a", 0, 0, 0], ["P", "2d", "1/3", "2/3", 0.5]], "relaxed_in": "r²SCAN", "before_relaxation": {"source": "a measured one from the Crystallography Open Database", "space_group": "P-62m", "cell": {"a": 5.868, "c": 3.458}, "sites": [["Fe", "3f", 0.404, 0, 0], ["Fe", "3g", 0.745, 0, 0.5], ["P", "1a", 0, 0, 0], ["P", "2d", "1/3", "2/3", 0.5]]}}, "notes_on_the_results": {"notes": ["Through its 5 P, Fe1 shares edges with 12 Fe, and corners with 16 Fe (Fe–P–Fe 120 to 138°). Through its 4 P, Fe2 shares edges with 8 Fe, and corners with 16 Fe (Fe–P–Fe 98 to 142°).", "The formation energy is relative to ferromagnetic bcc Fe and black P (measured enthalpies usually start from red P or else from white P, which lies higher).", "Another structure of this formula, one built by analogy with a form of Co₂P, in space group Pnma, lies 12 meV per atom below the crystal. That structure has a formation energy of −0.319 eV per atom and 11.1 Å³ per atom, and is listed with 12 atoms in its primitive cell. On its own mesh of k-points, that structure's gap is zero in r²SCAN (a full calculation may find another magnetic order, and a gap that differs by about 1 eV).", "The relaxed crystal is itself among the listed phases, one from the Materials Project, and the Materials Project or the COD lists a sample in its space group."]}, "run_times": {"relaxation_and_ground_state": ["r²SCAN single point, 14 runs (9 atoms): from 9 s (588 k-points, light settings) to 97 s (840 k-points, spin-polarised) on 4 vCPUs, summing to 7.6 min.", "r²SCAN single point, 5 runs (spin-polarised): from 7 s (9 atoms, 539 k-points, light settings) to 42 s (18 atoms, 294 k-points, light settings) on 16 vCPUs, summing to 1.8 min.", "r²SCAN single point (18 atoms, 288 k-points, spin-polarised, light settings): 4 s on one H100 GPU.", "r²SCAN relaxation, 4 runs (spin-polarised): from 49 s (9 atoms, 539 k-points, 6 steps) to 82 s (9 atoms, 396 k-points, 8 steps) on 4 vCPUs, summing to 4.5 min.", "r²SCAN relaxation (18 atoms, 210 k-points, spin-polarised, 7 steps): 27 s on 16 vCPUs (AMD EPYC).", "r²SCAN single point, 3 runs (spin-polarised, light settings): from 66 s (9 atoms, 588 k-points) to 7.4 min (18 atoms, 288 k-points) on 16 vCPUs, summing to 11 min.", "r²SCAN single point with band energies (9 atoms, 1,500 k-points, bands at 204 k-points, spin-polarised): 23 s on 16 vCPUs (Intel Xeon).", "Together these used 4.4 vCPU-hours and 4 s of an H100."]}}